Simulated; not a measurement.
{"formula": "BeAl2O4", "space_group": "Pnma", "property": "the elastic constants, and the bulk, shear and Young's moduli", "method": {"name": "small strains, starting from the crystal as relaxed in optB86b-vdW", "program": "VASP 6.6.1", "run_in": "optB86b-vdW", "as_run": ["VASP strained the relaxed crystal, in optB86b-vdW."], "in_general": "The cell is strained slightly along each independent direction, its atoms are relaxed, and the elastic constants are read from the stresses, in the ground state's own method and magnetic order. The moduli are Hill's means for a dense polycrystal at 0 K. They say how a perfect crystal gives at first, and nothing of when it yields or breaks. Our DFT code, VASP or ABINIT gives the forces and stresses, and our own scripts fit the constants to them. Outside our DFT code they also relax the atoms, and they correct VASP's stress for its cutoff."}, "notes": ["VASP strained the relaxed crystal, in optB86b-vdW."], "values": {"bulk_modulus_in_GPa": 222, "shear_modulus_in_GPa": 153, "Young's_modulus_in_GPa": 373}, "structure": {"cell": {"a": 9.457, "b": 5.506, "c": 4.449}, "sites": [["Be", "4c", 0.0926, 0.25, 0.433], ["Al", "4a", 0, 0, 0], ["Al", "4c", 0.2727, 0.25, 0.9946], ["O", "4c", 0.0904, 0.25, 0.7867], ["O", "4c", 0.4333, 0.25, 0.2407], ["O", "8d", 0.1634, 0.0157, 0.2566]], "relaxed_in": "optB86b-vdW", "starting_structure": "a measured one from the Crystallography Open Database"}, "notes_on_the_results": {"notes": ["Elastic constants in GPa (atoms relaxed under strains of about 1%, x along a and y in the plane of a and b): C₁₁ = 416, C₁₂ = 118, C₁₃ = 104, C₂₂ = 441, C₂₃ = 98.5, C₃₃ = 498, C₄₄ = 139, C₅₅ = 146, C₆₆ = 139.", "A polycrystal, by Hill's mean: bulk modulus 222 GPa, shear modulus 153 GPa, Young's modulus 373 GPa, Poisson's ratio 0.22."]}, "run_times": {"this_calculation": ["The learned potential PET-OMat, finite-difference Hessian to precondition DFT's relaxation, 6 runs (28 atoms): 10 to 11 s each on 4 vCPUs (AMD EPYC), summing to 62 s.", "VASP, optB86b-vdW relaxation in a fixed cell for the elastic constants, 6 runs (28 atoms, 80 k-points, 3 steps): 2.5 to 4.4 min each on 32 vCPUs, summing to 20 min.", "Together these used 11 vCPU-hours."]}}